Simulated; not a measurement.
{"formula": "Sc6AgTe2", "space_group": "P-62m", "property": "plasma frequency and Fermi velocity", "method": {"name": "r²SCAN", "program": "The DFT code and BoltzTraP2 26.3.1", "known_error": "In our tests on 28 metals, its plasma frequencies missed the measured ones by 13% in the median and were mostly too high, most of all in the magnets Fe and FeSn, at 1.7 and 2.6 times the measured."}, "notes": ["BoltzTraP2 interpolated the bands from 108 irreducible k-points. The sums over the Fermi surface are at 300 K, without spin–orbit coupling. The plasma frequency is Drude's, unscreened. All electrons are taken to have one mean free path λ, which isn't calculated. Correlations that make electrons heavier are left out.", "These are the figures of the magnetic order that is given, and can change much with that order."], "caution": "The crystal's structure or ground state is in some doubt; see the notes after the results.", "values": {"plasma_frequency_eV": 2.38, "rms_fermi_velocity_1e5_m_per_s": 2.34, "resistivity_times_mean_free_path_1e-16_ohm_m2": 23.0, "lowest_plasma_frequency_eV": 1.25, "highest_plasma_frequency_eV": 3.72, "resistivity_times_mean_free_path_along_best_axis_1e-16_ohm_m2": 10.0, "resistivity_times_mean_free_path_along_worst_axis_1e-16_ohm_m2": 64.9, "spin_polarisation_of_current_percent": 18}, "structure": {"cell": {"a": 7.854, "c": 3.817}, "sites": [["Sc", "3f", 0.3972, 0, 0], ["Sc", "3g", 0.7454, 0, 0.5], ["Ag", "1a", 0, 0, 0], ["Te", "2d", "1/3", "2/3", 0.5]], "relaxed_in": "r²SCAN", "starting_structure": "a calculated one from the Open Quantum Materials Database"}, "ground_state": {"method": "r²SCAN", "program": "dft", "energy_above_hull_meV_per_atom": 20, "magnetic_order": "ferromagnetic", "kind_of_order_is_decided_in_this_method": false}, "notes_on_the_results": {"notes": ["The plasma frequency is 1.25 eV in the ab plane and 3.72 along c, with a root mean square of 2.38.", "The resistivity times λ is 64.9 × 10⁻¹⁶ Ω m² in the ab plane and 10.0 along c, with a harmonic mean of 23.0.", "The mean plasma frequency is 1.82 eV for the majority spin and 1.53 eV for the minority spin, which add in squares. In these sums the two spins have 0.42 and 0.48 states per eV and atom, with root-mean-square velocities of 2.61 and 2.06 × 10⁵ m/s. With one relaxation time, the current's spin polarisation is 18%, in favour of the majority spin.", "The remaining notes are on the crystal's structure and ground state.", "Another structure of this formula, a measured one (COD 4331402) in space group Pnma, lies 14 meV per atom below the crystal.", "The magnetic order is undecided, since the lowest states are too close to rank with confidence. DFT often gives a metal weak moments that the real one lacks, so this one's may not be real."]}, "run_times": {"this_property": ["r²SCAN single point with band energies, 3 runs (9 atoms, 637 k-points, spin-polarised): from 22 s (bands at 49 k-points) to 41 s (bands at 320 k-points) on 16 vCPUs (AMD EPYC), summing to 90 s.", "BoltzTraP2, band interpolation and Boltzmann transport, 2 runs (9 atoms, 14 bands): 4 s (49 irreducible k-points) and 4 s (108 irreducible k-points) on 4 vCPUs (AMD EPYC).", "Together these used 25 vCPU-minutes."]}}